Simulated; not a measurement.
{"formula": "BaPd2F6", "space_group": "I4/mmm", "property": "magnetic ground state among collinear orders", "method": {"name": "r²SCAN", "program": "dft", "known_error": "On insulators without a U in our tests, it told rightly whether a magnet has a net moment or is an antiferromagnet in 124 of 135, missed measured ordered moments by 0.4 μB on average, and gave an order to 9 of 22 that really have none. Its competing phases and elements may have used any of our builds. Put on one zero, their energies agreed within 0.13 meV per atom in nine of ten, but about one magnetic run in fifty ended in another state."}, "notes": ["The moments are spins alone, and a site's is that within a sphere whose radius is about 0.4 of its atom's shortest bond.", "A label such as F2 counts that element's sites, in the structure's order."], "caution": "Some of these results are doubtful; see the notes after them.", "values": {"magnetic_order": "antiferromagnetic", "kind_of_order_is_decided_in_this_method": true, "net_moment_μB_per_formula_unit": 0.0, "site_moments_μB": {"Pd": [1.17, -1.17], "F2": [0.06, -0.06]}, "list_of_orders": [{"order": "the ground state's order (spins opposed in half of the Pd–Pd pairs at 3.20 Å, all at 4.53 Å and all at 6.99 Å)", "energy_meV_per_magnetic_atom": -236}, {"order": "spins opposed in half of the Pd–Pd pairs at 3.20 Å, all at 4.53 Å and none at 6.99 Å", "energy_meV_per_magnetic_atom": -235}, {"order": "spins opposed in all of the Pd–Pd pairs at 3.20 Å, none at 4.53 Å and none at 6.99 Å", "energy_meV_per_magnetic_atom": -10.6}, {"order": "spins opposed in all of the Pd–Pd pairs at 3.20 Å, none at 4.53 Å and all at 6.99 Å", "energy_meV_per_magnetic_atom": -9.2}, {"order": "parallel spins", "energy_meV_per_magnetic_atom": 0}]}, "structure": {"cell": {"a": 4.531, "c": 13.973}, "sites": [["Ba", "2a", 0, 0, 0], ["Pd", "4d", 0, 0.5, 0.25], ["F", "4e", 0, 0, 0.2457], ["F", "8g", 0, 0.5, 0.1035]], "relaxed_in": "r²SCAN", "starting_structure": "a calculated one from the Alexandria database"}, "ground_state": {"method": "r²SCAN", "program": "dft", "energy_above_hull_meV_per_atom": 72}, "notes_on_the_results": {"notes": ["By their coarse meshes of k-points, the list's energies can be several meV off.", "Spins are opposed in half of the Pd–Pd pairs at 3.20 Å and in all at 4.53 Å. The pairs that F bridges at over 140° are Pd–F–Pd at 4.53 Å (177°), all opposed.", "This is the lowest state found from 18 collinear starts. The list's distances and energies, per Pd, are from rougher runs with fewer k-points, on one structure close to the final one. With the two compared states relaxed and with the full k-points, this state lies 138 meV per Pd below the state without moments. The list leaves out further states, from +1.6 up. In the list, the states at −10.6, −9.2 and 0 are metals.", "Without a U, the gap in r²SCAN of a compound with moments on an open d shell can be several times too narrow."]}}